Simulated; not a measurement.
{"formula": "KCa4(BO3)3", "space_group": "Ama2", "property": "piezoelectric response", "method": {"name": "r²SCAN, from the Berry phases and stresses of strained cells, the Born charges and the vibrations at Γ, at 0 K", "program": "dft", "known_error": "In our tests of r²SCAN on three crystals like wurtzite, d₃₃ was 2 to 20% from the measured one, and a soft crystal's coefficients, or those whose electrons' and atoms' parts largely cancel, can be much further off."}, "notes": ["The coefficients are the independent ones of one domain, in Voigt's notation, with x along a and y in the plane of a and b. e is for a held strain, and d for a free crystal. Both change sign in the inverted crystal.", "The remaining notes are on the crystal's structure and ground state.", "The gap in r²SCAN is typically 20 to 30% too narrow, by our tests."], "values": {"largest_longitudinal_e_C_per_m2": 0.29, "largest_longitudinal_d_pC_per_N": 2.7, "largest_shear_d_pC_per_N": 6.4, "size_of_hydrostatic_d_pC_per_N": 0.6, "largest_longitudinal_g_mV_m_per_N": 16.5, "largest_thickness_coupling_k2_percent": 0.3, "largest_shear_thickness_coupling_k2_percent": 0.9, "largest_clamped_film_e31f_C_per_m2": 0.35, "largest_harvesting_figure_GPa": 0.68, "e_C_per_m2": {"e15": -0.3, "e24": -0.11, "e31": -0.13, "e32": -0.03, "e33": -0.01}, "d_pC_per_N": {"d15": -6.4, "d24": -2.0, "d31": -0.7, "d32": 0.0, "d33": 0.1}, "elastic_constants_GPa": {"C11": 193, "C12": 55.9, "C13": 56.2, "C22": 143, "C23": 75.1, "C33": 208, "C44": 55.6, "C55": 47.3, "C66": 48.9}}, "structure": {"cell": {"a": 10.602, "b": 11.477, "c": 6.508}, "sites": [["K", "4b", 0.25, 0.0812, 0.0005], ["Ca", "4a", 0, 0, 0.469], ["Ca", "4b", 0.25, 0.3468, 0.2413], ["Ca", "8c", 0.0288, 0.2866, 0.6102], ["B", "4a", 0, 0, 0.8963], ["B", "4b", 0.25, 0.1211, 0.4438], ["B", "4b", 0.25, 0.3267, 0.8184], ["O", "4a", 0, 0, 0.1063], ["O", "4b", 0.25, 0.0342, 0.586], ["O", "4b", 0.25, 0.3523, 0.6134], ["O", "8c", 0.0264, 0.3983, 0.2909], ["O", "8c", 0.1376, 0.1657, 0.3636], ["O", "8c", 0.1379, 0.3087, 0.924]], "relaxed_in": "r²SCAN", "starting_structure": "a measured one from the Crystallography Open Database"}, "ground_state": {"method": "r²SCAN", "program": "dft", "energy_above_hull_meV_per_atom": 0, "magnetic_order": "none"}, "notes_on_the_results": {"notes": ["The longitudinal e is largest in size along (x, y, z) = (0.81, 0.00, 0.58), at −0.29 C/m². Of that, −0.06 comes from the electrons with the atoms held, and −0.23 from the atoms' shifts, to which the vibration at 58 cm⁻¹ (54% Ca and 45% O, by kinetic energy) gives −0.19.", "A plate's most nearly longitudinal thickness vibration has a coupling k² of up to 0.3%, with the plate's normal along (x, y, z) = (0.76, 0.00, 0.65). Along it, the static permittivity with the cell held is 18.1, and the stiffness against stretching is 175 GPa. A shear thickness vibration's k² is up to 0.9%, with the normal along a. Its motion is along (x, y, z) = (0.00, 0.00, 1.00), with an e of 0.30 C/m² in size and a stiffness at zero field of 47.3 GPa. The static permittivity along that normal is 24.8.", "In a film that its substrate holds in the plane, the transverse coefficient e₃₁,f, which is the charge on its faces for a stretch in the plane, is up to 0.35 C/m² in size, with the film's normal along (x, y, z) = (0.87, 0.00, 0.48). With that normal, e₃₁,f is +0.35 C/m² for a stretch along (x, y, z) = (−0.48, 0.00, 0.87), against +0.10 for one across that. Of the +0.35, +0.04 comes from the electrons with the atoms held, and +0.31 from the atoms' shifts, to which the vibration at 58 cm⁻¹ (54% Ca and 45% O, by kinetic energy) gives +0.29. The harvesting figure e₃₁,f²/ε is up to 0.68 GPa, with the normal along (x, y, z) = (0.84, 0.00, 0.54), where the film's relative permittivity is 20.2.", "In size, the largest longitudinal d is 2.7 pC/N, along (x, y, z) = (0.82, 0.00, 0.57). The largest voltage coefficient g of a plate with electrodes on its faces, which is d over the free crystal's permittivity, both along its normal, is 16.5 mV m/N, along (x, y, z) = (0.72, 0.00, 0.69). The largest shear coefficient of any cut is 6.4 pC/N in size, with the field along a, and the shear in a plane that contains the field. The hydrostatic coefficient, which is the polarisation that an equal pressure on all sides gives, is 0.6 pC/N in size. For a field along the polar axis, in whichever sense gives the larger result, the least of the three principal strain coefficients is −0.1 pC/N. That is no further from zero than its error of 0.8 pC/N, so its sign isn't settled."]}, "run_times": {"this_property": ["r²SCAN DFPT Γ-point phonons, permittivity and Born charges with their ground state (34 atoms, 24 k-points, further k-points of its own for the field's response): 1.7 min on 16 vCPUs (AMD EPYC).", "r²SCAN single point with Berry-phase polarisation (34 atoms, 48 k-points): 20 s on 4 vCPUs (AMD EPYC).", "r²SCAN single point with Berry-phase polarisation, 6 runs (34 atoms, 48 k-points): 14 to 34 s each on 16 vCPUs (Intel Xeon), summing to 2.1 min.", "Together these used 63 vCPU-minutes."]}}